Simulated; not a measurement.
{"series": "Al(C2H5)Br*, on the clean faces of conductors", "what_changes": "the face", "about": "These values are gathered from the members' own records, and the series may have further members that aren't given here. A pair of members is compared in the methods that have both. The methods disagree on it if two put it in opposite orders, each by more than any stated margin, and it's otherwise too close to tell if one is within that margin. Signs are counted likewise. A percentage is null where the mean size is within the margin. Agreement between methods doesn't show that they're right.", "quantities": [{"quantity": "the energy of Al(solid) + HBr(g) + 2 CH4(g) → Al(C2H5)Br* + 2 H2(g), in eV", "methods_and_checks": ["Plane-wave PAW DFT. rev-vdW-DF2 made the structures and vibrations, from starts that learned potentials proposed, and r²SCAN+rVV10, optB88-vdW and RPBE are single points on those structures. optB88-vdW is close kin to rev-vdW-DF2, so their agreement shows little, and RPBE has no dispersion, so it binds large fragments too weakly. A star marks what is adsorbed. Each fragment is alone in its cell on a clean face, where a film that grows is crowded and rough. Energies are electronic, with no zero-point energy unless they say so. Against 9 binding energies of H, O and small molecules on Ru, Rh and Ir, derived from measurements, the mean absolute error was 0.33 eV (29% of the mean size) in rev-vdW-DF2, 0.49 (43%) in r²SCAN+rVV10, 0.33 (29%) in optB88-vdW and 0.29 (25%) in RPBE. In rev-vdW-DF2, all of them were too strong. RPBE's error is mostly that of NH₃ and two alkanes, which it binds too weakly or not at all. In rev-vdW-DF2, 7 differences between them of over 0.2 eV (0.61 on average) were 25% off, and 100% had the right sign. So rev-vdW-DF2 missed our pass mark (0.2 eV and 25%, with differences under 50% off and 85% right in sign). Trends between faces are barely tested. No measured case had a halogen, a precursor or a large ligand, or was on Mo or a compound. In all 26 whole reactions that were checked against tabulated enthalpies (of metal halides, carbonyls and RuO₄), all four methods put the way from the gaseous precursor to the film too far uphill, by a mean 1.6 to 1.9 eV a molecule (47% to 57% of the mean size). Their spread doesn't show this error, and how it's shared among the steps is unknown."], "members": [{"member": "Al₃Sc(111)", "rev-vdW-DF2": -1.03, "r²SCAN+rVV10": -0.98, "optB88-vdW": -1.24, "RPBE": -0.2}, {"member": "Al₃Ta(110)", "rev-vdW-DF2": -0.79, "r²SCAN+rVV10": -0.74, "optB88-vdW": -0.94, "RPBE": 0.08}, {"member": "Al₃Ti(110)", "rev-vdW-DF2": -1.0, "r²SCAN+rVV10": -0.96, "optB88-vdW": -1.16, "RPBE": -0.16}, {"member": "D0₂₃-ZrAl₃(110)", "rev-vdW-DF2": -0.99, "r²SCAN+rVV10": -0.92, "optB88-vdW": -1.14, "RPBE": -0.18}, {"member": "γ-TiAl(110)", "rev-vdW-DF2": -1.09, "r²SCAN+rVV10": -1.08, "optB88-vdW": -1.26, "RPBE": -0.28}], "agreement": {"margin": 0.05, "all methods but RPBE": {"on_each_member's_sign": {"agree": 5, "disagree": 0}, "on_each_pair's_order": {"agree": 6, "disagree": 0, "too_close_to_tell": 4}}, "all methods": {"on_each_member's_sign": {"agree": 4, "disagree": 1}, "on_each_pair's_order": {"agree": 6, "disagree": 0, "too_close_to_tell": 4}}, "r²SCAN+rVV10 against rev-vdW-DF2": {"on_each_member's_sign": {"agree": 5, "disagree": 0}, "on_each_pair's_order": {"agree": 7, "disagree": 0, "too_close_to_tell": 3}, "mean_difference": 0.044, "mean_absolute_difference_as_percent_of_the_mean_size": 4.5, "mean_absolute_difference_in_changes_between_members_as_percent_of_their_mean_size": 20.3}, "optB88-vdW against rev-vdW-DF2": {"on_each_member's_sign": {"agree": 5, "disagree": 0}, "on_each_pair's_order": {"agree": 6, "disagree": 0, "too_close_to_tell": 4}, "mean_difference": -0.168, "mean_absolute_difference_as_percent_of_the_mean_size": 17.1, "mean_absolute_difference_in_changes_between_members_as_percent_of_their_mean_size": 21.9}, "RPBE against rev-vdW-DF2": {"on_each_member's_sign": {"agree": 4, "disagree": 1}, "on_each_pair's_order": {"agree": 7, "disagree": 0, "too_close_to_tell": 3}, "mean_difference": 0.832, "mean_absolute_difference_as_percent_of_the_mean_size": 84.9, "mean_absolute_difference_in_changes_between_members_as_percent_of_their_mean_size": 23.4}}}]}